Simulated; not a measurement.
{"formula": "PbCePa2O8", "space_group": "I-4m2", "property": "effective masses", "method": {"name": "r²SCAN without spin–orbit coupling or phonons, as the bare bands' conductivity masses, averaged over each edge's carriers at 300 K", "program": "The DFT code and BoltzTraP2 26.3.1"}, "notes": ["A carrier's mass is the harmonic mean over directions.", "The distance to the next band is the least at one k-point, among the states within 0.1 eV of the edge.", "A density-of-states mass gives the effective density of states at 300 K, and can lie under the conductivity mass where a band isn't parabolic.", "In reality an actinide's 5f bands are much changed by spin–orbit coupling and by correlation, which are left out, so the figures for any edge that is made of them are only a rough guide.", "Coordinates of k are in the reciprocal axes of the conventional cell.", "The remaining notes are on the crystal's structure and ground state.", "Few compounds of Pa have been made, so a missing competing phase is likelier than usual.", "Where empty 5f levels set the gap, that in r²SCAN can be far narrower than a hybrid functional's, and we haven't tested it against measurement."], "caution": "Some of these results are doubtful; see the notes after them.", "structure": {"cell": {"a": 5.5, "c": 10.855}, "sites": [["Pb", "2a", 0, 0, 0], ["Ce", "2c", 0, 0.5, 0.25], ["Pa", "2b", 0, 0, 0.5], ["Pa", "2d", 0, 0.5, 0.75], ["O", "16j", 0.2294, 0.2393, 0.6299]], "relaxed_in": "r²SCAN", "starting_structure": "a calculated one from the Alexandria database"}, "values": {"electron_mass_mₑ": 13, "electron_masses_by_direction_mₑ": {"in the ab plane": 13, "along c": 12}, "electron_density_of_states_mass_mₑ": 8.5, "effective_density_of_conduction_states_at_300_K_per_cm3": 6.2e+20, "conduction_bottom_at": "Γ", "distance_to_the_next_conduction_band_eV": 0.03, "hole_mass_mₑ": 1.2, "hole_masses_by_direction_mₑ": {"in the ab plane": 0.81, "along c": 6.9}, "hole_density_of_states_mass_mₑ": 2.2, "effective_density_of_valence_states_at_300_K_per_cm3": 8e+19, "valence_top_at": "zone-boundary point k = (0.5, 0.5, 0.5)", "distance_to_the_next_valence_band_eV": 1.98}, "ground_state": {"method": "r²SCAN", "program": "dft", "energy_above_hull_meV_per_atom": 23, "magnetic_order": "none"}, "notes_on_the_results": {"notes": ["The gap of these bands, 0.43 eV, is well under HSE06's with spin–orbit coupling, 1.19, so their edges may be other states than the real ones, or have other shapes.", "The conduction band may be cerium's 4f, which r²SCAN misplaces."], "on_the_method": {"known_error": "We have no test on bands as narrow as its electrons', whose masses depend strongly on the functional, and whose real carriers often hop as small polarons."}}, "run_times": {"this_property": ["r²SCAN single point with band energies (12 atoms, 147 k-points, bands at 46 k-points): 12 s on 4 vCPUs (AMD EPYC).", "r²SCAN single point with band energies, 4 runs (12 atoms, 147 k-points): from 6 s (bands at 112 k-points) to 20 s (bands at 320 k-points) on 16 vCPUs, summing to 44 s.", "BoltzTraP2, band interpolation and Boltzmann transport (12 atoms, 7 bands, 248 irreducible k-points): 10 s on 4 vCPUs (Intel Xeon).", "Together these used 13 vCPU-minutes."]}}